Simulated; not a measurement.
{"formula": "Mg2TaNbN4", "space_group": "P2/m", "property": "Bader charges", "method": {"name": "r²SCAN, with Bader's analysis of the density", "program": "our DFT code", "known_error": "In our tests on over 100 crystals, our DFT code's and VASP's mean charges of an element differed by 0.01 e in the median, and by about 0.3 e at most, in perchlorates, where our DFT code's match a calculation with all the electrons."}, "notes": ["A Bader charge is not an oxidation state: in a salt it's usually smaller, and in an alloy it also counts how the atoms share the space.", "Our own script averages the atoms' charges, and gives any maximum of the density on a bond between two like atoms of a non-metal or metalloid to those atoms.", "Electrons between the atoms, as in an electride, count as an atom's unless the density has a maximum there.", "The values leave out spin–orbit coupling."], "structure": {"cell": {"a": 5.285, "b": 3.049, "c": 5.457, "beta": 108.79}, "sites": [["Mg", "1a", 0, 0, 0], ["Mg", "1e", 0.5, 0.5, 0], ["Ta", "1f", 0, 0.5, 0.5], ["Nb", "1g", 0.5, 0, 0.5], ["N", "2m", 0.2439, 0, 0.7424], ["N", "2n", 0.248, 0.5, 0.255]], "relaxed_in": "r²SCAN", "starting_structure": "a calculated one from the Alexandria database"}, "values": {"mean_charges_e": {"Mg": 1.73, "Ta": 2.31, "Nb": 2.06, "N": -1.96}, "mean_basin_volumes_Å3": {"Mg": 4.6, "Ta": 10.2, "Nb": 10.5, "N": 13.3}}, "ground_state": {"method": "r²SCAN", "program": "our DFT code", "energy_above_hull_meV_per_atom": 105, "magnetic_order": "none"}, "run_times": {"this_property": ["Our DFT code, r²SCAN single point with Bader charges (8 atoms, 1,008 k-points): 12 s on 16 vCPUs (Intel Xeon)."]}}